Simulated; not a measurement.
{"subject": "A step of wet etching: the Ge–Ge bond of Ge(GeH₃)₃–GeH₃, attacked in water by water, with 3 further water molecules", "context": "The cluster is a free molecule that stands for one site of germanium, with no lattice to hold it. The etchant is met in rinses and every aqueous bath. Clusters and etchants are crossed systematically, so this needn't be a workable etch, and one step's rate isn't a film's etch rate.", "cluster_smiles": "[GeH3][Ge:1]([GeH3])([GeH3])[GeH3:2]", "etchant_smiles": "[OH2:3]", "numbered_atoms": "1 is the centre, 2 leaves it, and 3 or an atom like it attacks. Protons on N, O, S and halogens are free to move, so the names are of the starting forms.", "total_charge": 0, "method": {"search": "A learned potential (OrbMol-v2), with a correction for the solvent that we fitted to DFT, searched at random for the complexes, intermediates and saddles, with protons passing directly or by way of the other molecules. It kept only paths on which the named etchant breaks the named bond, though a water may bind the centre too, and which leave the cluster's other bonds whole. So an attack by another of the molecules, on another bond or on a capping group may be faster. Most of that search ran on a quicker network that we taught to copy the potential, which then refined the lowest. All structures are closed shells, so no path by way of radicals, or of the solid's own electrons and holes, was searched.", "structures_and_vibrations": "B3LYP-D4 in PySCF, in a C-PCM continuum of water with SMD's radii (but at least 2 Å for metals), then converged the lowest candidates, followed each saddle downhill to both its ends by relaxations in short steps, and gave the vibrations, by differences of its forces. Its basis is def2-SVP on H to F, and def2-TZVP on heavier atoms without the main groups' f functions, with diffuse functions on N, chalcogens and halogens. Every structure, vibration and energy here is from DFT or beyond. ", "energies": "Final energies are single points by PySCF, in the def2-TZVPD basis with density fitting, in SMD's continuum of water at 25 °C, with SMD18's radii for Br and I and at least 2 Å for each metal. Elements past Kr have def2's scalar-relativistic core potentials, and there is no other relativity, no spin–orbit coupling and no counterpoise correction. The second continuum is C-PCM, with 1.2 times the van der Waals radii (1.32 Å for H, and at least 2.4 Å for metals) and no surface tensions. The values in a vacuum are on the same structures. There most ions with two or more negative charges don't bind their last electrons, which only the basis holds in.", "charges_and_bond_orders": "Charges, Wiberg's bond orders (both in intrinsic atomic orbitals) and frontier levels are ωB97M-V's in SMD. Atoms are numbered by their lines in that point's own structure, and angles are in degrees.", "free_energies": "A free energy adds to each method's energy the zero-point and thermal terms of a rigid rotor and harmonic oscillator, with Grimme's free-rotor entropy for soft modes, at 1 mol/L. Each state is the lowest arrangement that was found for it, with no symmetry number or entropy of conformers, so values are for one bond. Changes of conformer and of hydrogen bonds, the moves of protons away from an intermediate's centre or within the reactants' and products' complexes, and a metal's uptake of water are all taken to be fast.", "barriers_and_rates": "The barrier is the largest rise in free energy along the path, from the separate reactants, their complex, or any intermediate that is reached before that rise's top. B3LYP-D4, with estimated thermal terms, judges which minima off the path are so reached. But where such a minimum seemed deep enough to raise the barrier, and its way in lay within about 30 kJ/mol of that top, ωB97M-V at 25 °C settles it for all methods. Every method's barrier is along the path that is lowest by ωB97M-V, which needn't be its own lowest. Rates are Eyring's, with no tunnelling or recrossing. The continuum is that of pure water at 25 °C at every temperature, which is a rough stand-in for a hot or concentrated bath, and its own entropy is counted in the energy. Bringing molecules together costs a gas's entropy here, so a barrier from the separate reactants probably grows too fast with temperature, by roughly 15 kJ/mol in 100 K, and these rates give no reliable activation energy."}, "known_errors": "These calculations missed their check against measurements, in every method. On 31 measured rates of molecules in water, ωB97M-V's barriers are 13 kJ/mol (17%) off on average, which is over a hundredfold in rate. It orders 49 of 53 clearly different pairs of molecules' rates rightly, but its differences are about as far off as the measured ones are large. Against 19 etch rates of Si, Ge and their compounds, each taken as one site's barrier, it's 27 kJ/mol (30%) off, and orders only 16 of 21 clear pairs rightly, so it doesn't predict selectivities. Its 22 activation energies are 30 kJ/mol (51%) too low on average. No molecule tested an oxidation, fluoride's attack on Si, or any bond of Si or Ge but Si–O, and nothing tested HfO₂, ZrO₂, a low-k film or any III–V compound but AlN. For bonds of Ge, ωB97M-V rightly makes SiGe slower than Si in TMAH, but with a barrier 40 kJ/mol (46%) too high. That of Ge in H₂O₂ is 57 (83%) too high, which wrongly makes it slower than Si there, though it really etches far faster. In our own tests, three new searches in place of the one, with an earlier and less thorough way of following them up, moved 102 barriers by 4 kJ/mol (6%) on average, 13 of them by over 10, and by at most 26. Converging and vibrating the structures again in a triple-zeta basis on every atom moved 21 smaller cases' barriers by 1.2 kJ/mol (1.4%) on average, and by at most 4. The forces leave out the grid's response. Adding it, on a finer grid, moved 34 structures' free energies by 0.3 kJ/mol on average (0.4% of a typical barrier), and by at most 3.", "separate_reactants": {"about": "The zero of every level is the cluster alone at 1 mol/L, and the etchant together with its waters at 13.8 mol/L, which is pure water's 55.3 shared among such clusters, each in the continuum.", "cluster": {"centre": "Ge2", "centre's_charge": -0.1, "centre's_neighbours": [{"atoms": "Ge2–Ge5", "group": "GeH₃, which leaves", "length_ang": 2.438, "bond_order": 0.98, "charge": 0.29}, {"atoms": "Ge2–Ge1", "group": "GeH₃", "length_ang": 2.438, "bond_order": 0.98, "charge": 0.29, "angle_from_the_leaving_atom": 110}, {"atoms": "Ge2–Ge3", "group": "GeH₃", "length_ang": 2.438, "bond_order": 0.98, "charge": 0.29, "angle_from_the_leaving_atom": 110}, {"atoms": "Ge2–Ge4", "group": "GeH₃", "length_ang": 2.438, "bond_order": 0.98, "charge": 0.29, "angle_from_the_leaving_atom": 109}], "highest_filled_eV": -9.221, "lowest_empty_eV": 1.117}, "etchant_with_its_waters": {"molecules": "4 H₂O", "highest_filled_eV": -11.552}}, "mechanism": "direct: no adduct of the new group was found to lie on the path", "lowest_path_found": [{"point": "the reactants' complex", "molecules": "Ge₅H₁₂ + 4 H₂O", "free_energy_at_25_C_kJ_per_mol": {"ωB97M-V": 19.4, "PBE0-D3(BJ)": 18.7, "r²SCAN-D4": 19.7, "LC-ωPBE-D3(BJ)": 18.2, "ωB97M-V in C-PCM": 35.7}, "energy_without_thermal_terms_by_ωB97M-V_kJ_per_mol": -25.9, "centre": "Ge2", "centre's_charge": -0.11, "centre's_neighbours": [{"atoms": "Ge2–Ge5", "group": "GeH₃, which leaves", "length_ang": 2.438, "bond_order": 0.98, "charge": 0.29}, {"atoms": "Ge2–Ge1", "group": "GeH₃", "length_ang": 2.441, "bond_order": 0.98, "charge": 0.28, "angle_from_the_leaving_atom": 110}, {"atoms": "Ge2–Ge3", "group": "GeH₃", "length_ang": 2.44, "bond_order": 0.98, "charge": 0.28, "angle_from_the_leaving_atom": 110}, {"atoms": "Ge2–Ge4", "group": "GeH₃", "length_ang": 2.441, "bond_order": 0.98, "charge": 0.29, "angle_from_the_leaving_atom": 109}]}, {"point": "held point 1", "what": "No lower saddle was found for this part, in which Ge2–O7 forms, Ge2–Ge5 breaks and H24 moves from O7 to O6. In its place this is the structure relaxed with Ge2–Ge5 held apart, from which DFT falls to the bonded side when it's let go.", "force_left_on_that_bond_eV_per_ang": 0.13, "free_energy_at_25_C_kJ_per_mol": {"ωB97M-V": 184.3, "PBE0-D3(BJ)": 187.8, "r²SCAN-D4": 183.1, "LC-ωPBE-D3(BJ)": 199.2, "ωB97M-V in C-PCM": 217.4}, "energy_without_thermal_terms_by_ωB97M-V_kJ_per_mol": 148.3, "centre": "Ge2", "centre's_charge": 0.42, "centre's_neighbours": [{"atoms": "Ge2–Ge5", "group": "GeH₃, which leaves", "length_ang": 4.396, "bond_order": 0, "charge": -0.48}, {"atoms": "Ge2–Ge1", "group": "GeH₃", "length_ang": 2.449, "bond_order": 0.96, "charge": 0.28, "angle_from_the_leaving_atom": 79}, {"atoms": "Ge2–Ge3", "group": "GeH₃", "length_ang": 2.443, "bond_order": 0.97, "charge": 0.29, "angle_from_the_leaving_atom": 81}, {"atoms": "Ge2–Ge4", "group": "GeH₃", "length_ang": 2.45, "bond_order": 0.96, "charge": 0.26, "angle_from_the_leaving_atom": 68}, {"atoms": "Ge2–O7", "group": "OH", "length_ang": 1.886, "bond_order": 0.66, "charge": -0.8, "hydrogen_bonds_accepted": 1, "angle_from_the_leaving_atom": 174}]}, {"point": "intermediate 1", "what": "an intermediate with the bond broken and a new group on the centre", "molecules": "Ge₄H₁₀O + GeH₃⁻ + H₃O⁺ + 2 H₂O", "free_energy_at_25_C_kJ_per_mol": {"ωB97M-V": 166.7, "PBE0-D3(BJ)": 161.2, "r²SCAN-D4": 157.3, "LC-ωPBE-D3(BJ)": 179.3, "ωB97M-V in C-PCM": 189.0}, "energy_without_thermal_terms_by_ωB97M-V_kJ_per_mol": 129.0, "centre": "Ge2", "centre's_charge": 0.42, "centre's_neighbours": [{"atoms": "Ge2–Ge5", "group": "GeH₃, which leaves", "length_ang": 4.177, "bond_order": 0, "charge": -0.37}, {"atoms": "Ge2–Ge1", "group": "GeH₃", "length_ang": 2.446, "bond_order": 0.96, "charge": 0.28, "angle_from_the_leaving_atom": 78}, {"atoms": "Ge2–Ge3", "group": "GeH₃", "length_ang": 2.441, "bond_order": 0.97, "charge": 0.3, "angle_from_the_leaving_atom": 154}, {"atoms": "Ge2–Ge4", "group": "GeH₃", "length_ang": 2.447, "bond_order": 0.96, "charge": 0.26, "angle_from_the_leaving_atom": 81}, {"atoms": "Ge2–O9", "group": "OH", "length_ang": 1.871, "bond_order": 0.69, "charge": -0.8, "hydrogen_bonds_accepted": 1, "angle_from_the_leaving_atom": 50}], "imaginary_modes_counted_as_real_per_cm": ["37i"]}, {"point": "saddle 1", "what": "Between the two ends of its descents, H27 moves from O9 to O8.", "unstable_mode_per_cm": "586i", "that_mode_mostly_changes": ["O8–H27", "O9–H27"], "free_energy_at_25_C_kJ_per_mol": {"ωB97M-V": 164.8, "PBE0-D3(BJ)": 160.0, "r²SCAN-D4": 154.5, "LC-ωPBE-D3(BJ)": 176.0, "ωB97M-V in C-PCM": 189.7}, "energy_without_thermal_terms_by_ωB97M-V_kJ_per_mol": 130.1, "note": "By ωB97M-V, with the thermal terms, it lies under a neighbouring minimum, and so is no barrier from that side.", "centre": "Ge2", "centre's_charge": 0.4, "centre's_neighbours": [{"atoms": "Ge2–Ge5", "group": "GeH₃, which leaves", "length_ang": 4.189, "bond_order": 0, "charge": -0.36}, {"atoms": "Ge2–Ge1", "group": "GeH₃", "length_ang": 2.446, "bond_order": 0.96, "charge": 0.27, "angle_from_the_leaving_atom": 79}, {"atoms": "Ge2–Ge3", "group": "GeH₃", "length_ang": 2.446, "bond_order": 0.97, "charge": 0.29, "angle_from_the_leaving_atom": 151}, {"atoms": "Ge2–Ge4", "group": "GeH₃", "length_ang": 2.443, "bond_order": 0.97, "charge": 0.29, "angle_from_the_leaving_atom": 79}, {"atoms": "Ge2–O8", "group": "OH", "length_ang": 1.895, "bond_order": 0.65, "charge": -0.75, "hydrogen_bonds_accepted": 1, "angle_from_the_leaving_atom": 49}], "other_changing_bonds": [{"atoms": "O8–H27", "length_ang": 1.24, "bond_order": 0.4}, {"atoms": "O9–H27", "length_ang": 1.181, "bond_order": 0.45}]}, {"point": "intermediate 2", "what": "an intermediate with the bond broken and a new group on the centre", "molecules": "Ge₄H₁₁O⁺ + GeH₃⁻ + 3 H₂O", "free_energy_at_25_C_kJ_per_mol": {"ωB97M-V": 163.4, "PBE0-D3(BJ)": 161.4, "r²SCAN-D4": 154.9, "LC-ωPBE-D3(BJ)": 174.9, "ωB97M-V in C-PCM": 183.6}, "energy_without_thermal_terms_by_ωB97M-V_kJ_per_mol": 129.0, "centre": "Ge2", "centre's_charge": 0.38, "centre's_neighbours": [{"atoms": "Ge2–Ge5", "group": "GeH₃, which leaves", "length_ang": 4.223, "bond_order": 0, "charge": -0.27}, {"atoms": "Ge2–Ge1", "group": "GeH₃", "length_ang": 2.441, "bond_order": 0.97, "charge": 0.3, "angle_from_the_leaving_atom": 141}, {"atoms": "Ge2–Ge3", "group": "GeH₃", "length_ang": 2.445, "bond_order": 0.97, "charge": 0.29, "angle_from_the_leaving_atom": 70}, {"atoms": "Ge2–Ge4", "group": "GeH₃", "length_ang": 2.441, "bond_order": 0.97, "charge": 0.3, "angle_from_the_leaving_atom": 92}, {"atoms": "Ge2–O8", "group": "OH₂", "length_ang": 1.934, "bond_order": 0.58, "charge": -0.67, "hydrogen_bonds_accepted": 1, "angle_from_the_leaving_atom": 44}]}, {"point": "saddle 2", "what": "Between the two ends of its descents, H28 moves from O9 to Ge5.", "unstable_mode_per_cm": "783i", "that_mode_mostly_changes": ["O9–H28", "Ge5–H28"], "free_energy_at_25_C_kJ_per_mol": {"ωB97M-V": 158.5, "PBE0-D3(BJ)": 154.3, "r²SCAN-D4": 147.1, "LC-ωPBE-D3(BJ)": 167.3, "ωB97M-V in C-PCM": 177.4}, "energy_without_thermal_terms_by_ωB97M-V_kJ_per_mol": 129.6, "note": "By ωB97M-V, with the thermal terms, it lies under a neighbouring minimum, and so is no barrier from that side.", "centre": "Ge2", "centre's_charge": 0.4, "centre's_neighbours": [{"atoms": "Ge2–Ge5", "group": "GeH₃, which leaves", "length_ang": 4.283, "bond_order": 0, "charge": -0.17}, {"atoms": "Ge2–Ge1", "group": "GeH₃", "length_ang": 2.44, "bond_order": 0.97, "charge": 0.3, "angle_from_the_leaving_atom": 96}, {"atoms": "Ge2–Ge3", "group": "GeH₃", "length_ang": 2.442, "bond_order": 0.97, "charge": 0.29, "angle_from_the_leaving_atom": 138}, {"atoms": "Ge2–Ge4", "group": "GeH₃", "length_ang": 2.449, "bond_order": 0.96, "charge": 0.28, "angle_from_the_leaving_atom": 74}, {"atoms": "Ge2–O9", "group": "OH₂", "length_ang": 1.904, "bond_order": 0.63, "charge": -0.72, "hydrogen_bonds_accepted": 0, "angle_from_the_leaving_atom": 40}], "other_changing_bonds": [{"atoms": "Ge5–H28", "length_ang": 1.914, "bond_order": 0.47}, {"atoms": "O9–H28", "length_ang": 1.175, "bond_order": 0.45}]}, {"point": "the products' complex", "molecules": "Ge₄H₁₀O + GeH₄ + 3 H₂O", "free_energy_at_25_C_kJ_per_mol": {"ωB97M-V": 46.2, "PBE0-D3(BJ)": 57.0, "r²SCAN-D4": 48.8, "LC-ωPBE-D3(BJ)": 48.2, "ωB97M-V in C-PCM": 60.7}, "energy_without_thermal_terms_by_ωB97M-V_kJ_per_mol": 10.6, "centre": "Ge2", "centre's_charge": 0.44, "centre's_neighbours": [{"atoms": "Ge2–Ge5", "group": "GeH₄, which leaves", "length_ang": 4.825, "bond_order": 0, "charge": 0.39}, {"atoms": "Ge2–Ge1", "group": "GeH₃", "length_ang": 2.441, "bond_order": 0.97, "charge": 0.28}, {"atoms": "Ge2–Ge3", "group": "GeH₃", "length_ang": 2.448, "bond_order": 0.96, "charge": 0.27}, {"atoms": "Ge2–Ge4", "group": "GeH₃", "length_ang": 2.449, "bond_order": 0.95, "charge": 0.25}, {"atoms": "Ge2–O9", "group": "OH", "length_ang": 1.853, "bond_order": 0.72, "charge": -0.85, "hydrogen_bonds_accepted": 1}]}], "barrier": {"at_25_C_kJ_per_mol": {"ωB97M-V": 184.3, "PBE0-D3(BJ)": 187.8, "r²SCAN-D4": 183.1, "LC-ωPBE-D3(BJ)": 199.2, "ωB97M-V in C-PCM": 217.4}, "range_over_the_methods_kJ_per_mol": 34.3, "that_range_as_percent_of_ωB97M-V's_barrier": 19, "by_ωB97M-V_it_runs": "from the separate reactants to held point 1", "its_parts_by_ωB97M-V_kJ_per_mol": {"energy_in_a_vacuum": 320.7, "the_continuum": -172.5, "zero_point_energy": -4.8, "thermal_enthalpy": 2.4, "minus_T_times_entropy": 38.4}, "the_same_rise_by_the_structures'_B3LYP-D4_kJ_per_mol": 190.2}, "rates": [{"celsius": 25, "barrier_by_ωB97M-V_kJ_per_mol": 184.3, "log10_of_the_rate_per_second_in_pure_water": {"ωB97M-V": -19.5, "PBE0-D3(BJ)": -20.1, "r²SCAN-D4": -19.3, "LC-ωPBE-D3(BJ)": -22.1, "ωB97M-V in C-PCM": -25.3}}, {"celsius": 80, "barrier_by_ωB97M-V_kJ_per_mol": 192.2, "log10_of_the_rate_per_second_in_pure_water": {"ωB97M-V": -15.6, "PBE0-D3(BJ)": -16.1, "r²SCAN-D4": -15.4, "LC-ωPBE-D3(BJ)": -17.8, "ωB97M-V in C-PCM": -20.5}}, {"celsius": 160, "barrier_by_ωB97M-V_kJ_per_mol": 203.8, "log10_of_the_rate_per_second_in_pure_water": {"ωB97M-V": -11.6, "PBE0-D3(BJ)": -12.0, "r²SCAN-D4": -11.5, "LC-ωPBE-D3(BJ)": -13.4, "ωB97M-V in C-PCM": -15.6}}], "another_path": {"mechanism": "direct: no adduct of the new group was found to lie on the path", "points": ["the reactants' complex", {"point": "saddle 3", "what": "Between the two ends of its descents, Ge2–O8 forms and Ge2–Ge5 breaks.", "unstable_mode_per_cm": "123i", "that_mode_mostly_changes": ["Ge2–Ge5", "Ge2–O8"], "free_energy_at_25_C_kJ_per_mol": {"ωB97M-V": 199.0, "PBE0-D3(BJ)": 191.4, "r²SCAN-D4": 189.3, "LC-ωPBE-D3(BJ)": 216.1, "ωB97M-V in C-PCM": 211.1}, "energy_without_thermal_terms_by_ωB97M-V_kJ_per_mol": 162.2, "centre": "Ge2", "centre's_charge": 0.32, "centre's_neighbours": [{"atoms": "Ge2–Ge5", "group": "GeH₃, which leaves", "length_ang": 3.017, "bond_order": 0.41, "charge": -0.2}, {"atoms": "Ge2–Ge1", "group": "GeH₃", "length_ang": 2.447, "bond_order": 0.95, "charge": 0.28, "angle_from_the_leaving_atom": 83}, {"atoms": "Ge2–Ge3", "group": "GeH₃", "length_ang": 2.495, "bond_order": 0.88, "charge": 0.2, "angle_from_the_leaving_atom": 162}, {"atoms": "Ge2–Ge4", "group": "GeH₃", "length_ang": 2.443, "bond_order": 0.96, "charge": 0.3, "angle_from_the_leaving_atom": 85}, {"atoms": "Ge2–O8", "group": "OH₂", "length_ang": 2.055, "bond_order": 0.43, "charge": -0.68, "hydrogen_bonds_accepted": 0, "angle_from_the_leaving_atom": 77}]}, "intermediate 2", "saddle 2", "the products' complex"], "barrier_at_25_C_kJ_per_mol": {"ωB97M-V": 199.0, "PBE0-D3(BJ)": 191.4, "r²SCAN-D4": 189.3, "LC-ωPBE-D3(BJ)": 216.1, "ωB97M-V in C-PCM": 211.1}}, "net_reaction": {"about": "That bond's reaction with the neutral reagent, between separate molecules in the continuum with no explicit water, each at 1 mol/L but for water, which is pure. Against eight measured equilibria, ωB97M-V's net reactions are 28 kJ/mol (109%) too favourable for the four in which HF replaces a borate's OH, and 6 (47%) off on average for the rest.", "smiles": "O + [GeH3][Ge]([GeH3])([GeH3])[GeH3] >> [GeH4] + [OH][Ge]([GeH3])([GeH3])[GeH3]", "free_energy_at_25_C_kJ_per_mol": {"ωB97M-V": 22.0, "PBE0-D3(BJ)": 34.6, "r²SCAN-D4": 22.4, "LC-ωPBE-D3(BJ)": 29.0, "ωB97M-V in C-PCM": 23.1}, "energy_without_thermal_terms_by_ωB97M-V_kJ_per_mol": 44.4}, "other_saddles_or_held_points": {"about": "These are the structures' own B3LYP-D4 energies, with no thermal terms, above the reactants' complex. None is on the paths above.", "list": [{"between": ["the reactants' complex", "a side reaction's product"], "is_a_saddle": true, "energy_kJ_per_mol": 158.1, "changing_bonds_ang": ["Ge–Ge 3.41", "Ge–H 2.84", "Ge–H 1.60"]}, {"between": ["the products' complex", "an intermediate with the bond broken and a new group on the centre"], "is_a_saddle": true, "energy_kJ_per_mol": 159.5, "changing_bonds_ang": ["Ge–O 2.67", "Ge–H 1.91", "O–H 1.19"]}, {"between": ["intermediate 2", "an intermediate with the bond broken and a new group on the centre"], "is_a_saddle": false, "energy_kJ_per_mol": 167.9, "changing_bonds_ang": ["Ge–O 3.46"]}, {"between": ["the reactants' complex", "the products' complex"], "is_a_saddle": true, "energy_kJ_per_mol": 189.5, "changing_bonds_ang": ["Ge–Ge 3.05", "Ge–O 2.08", "Ge–H 2.50"]}]}, "starts_in_the_search": 8855, "doubts": ["Some of these results are doubtful; see the notes after them."], "series": ["Ge–GeH₃, with H or GeH₃ on the centre, in which what changes is the number of GeH₃ groups on the centre", "Ge–GeH₃, with OH or GeH₃ on the centre, in which what changes is the number of GeH₃ groups on the centre", "Ge–GeH₃, with F or GeH₃ on the centre, in which what changes is the number of GeH₃ groups on the centre", "Ge–GeH₃, with GeH₃ or OGeH₃ on the centre, in which what changes is the number of OGeH₃ groups on the centre", "Ge(GeH₃)₃–GeH₃ with each etchant"], "structures_ang": {"the separate cluster": ["Ge 1.900 -1.438 0.512", "Ge -0.003 -0.001 0.003", "Ge -2.070 -1.262 0.287", "Ge 0.167 0.778 -2.301", "Ge 0.001 1.920 1.503", "H 1.839 -1.941 1.971", "H 1.923 -2.671 -0.418", "H 3.230 -0.673 0.327", "H -2.196 -1.788 1.734", "H -2.112 -2.474 -0.669", "H -3.300 -0.376 -0.009", "H 0.114 -0.409 -3.287", "H -0.993 1.739 -2.645", "H 1.496 1.531 -2.528", "H 1.305 2.733 1.352", "H -1.187 2.859 1.193", "H -0.115 1.471 2.976"], "the reactants' complex": ["Ge -0.553 1.671 0.390", "Ge 1.592 0.875 -0.461", "Ge 1.304 -0.672 -2.326", "Ge 2.850 2.806 -1.265", "Ge 2.851 -0.198 1.331", "O -4.036 -0.446 0.619", "O -2.509 -1.634 2.577", "O -0.651 -2.346 0.688", "O -2.227 -1.254 -1.288", "H -0.371 3.059 1.045", "H -1.140 0.721 1.451", "H -1.577 1.817 -0.756", "H 1.066 -2.119 -1.849", "H 2.566 -0.667 -3.218", "H 0.102 -0.247 -3.199", "H 4.234 2.379 -1.802", "H 3.072 3.831 -0.132", "H 2.097 3.518 -2.410", "H 3.092 0.780 2.501", "H 2.082 -1.419 1.884", "H 4.224 -0.692 0.825", "H -4.891 -0.901 0.572", "H -2.926 -0.911 -0.678", "H -2.130 -0.949 3.149", "H -1.770 -1.896 1.971", "H 0.175 -1.844 0.776", "H -3.564 -0.858 1.386", "H -1.120 -1.938 -0.082", "H -1.843 -0.465 -1.701"], "held point 1": ["Ge 1.507 2.429 -1.920", "Ge 0.185 0.747 -0.728", "Ge 1.532 -1.025 0.280", "Ge -1.550 1.667 0.737", "Ge 1.897 3.000 2.636", "O -1.857 -2.281 -1.233", "O -0.729 -0.207 -2.074", "O -2.271 -1.886 1.293", "O -0.111 -4.192 -1.378", "H 1.011 3.849 -1.583", "H 1.357 2.197 -3.439", "H 2.997 2.317 -1.546", "H 1.984 -2.015 -0.814", "H 2.780 -0.411 0.939", "H 0.738 -1.800 1.351", "H -2.924 1.124 0.283", "H -1.576 3.205 0.661", "H -1.314 1.241 2.199", "H 3.216 3.659 3.277", "H 0.894 3.923 3.488", "H 1.856 1.799 3.705", "H -2.033 -2.126 -0.241", "H -1.179 -3.036 -1.309", "H -1.409 -1.409 -1.608", "H -1.332 0.361 -2.580", "H -1.446 -1.535 1.668", "H -2.925 -1.181 1.432", "H -0.069 -4.609 -2.255", "H 0.771 -3.805 -1.242"], "intermediate 1": ["Ge -0.970 0.581 -3.296", "Ge 0.307 0.711 -1.213", "Ge 1.830 2.618 -1.169", "Ge 1.331 -1.431 -0.622", "Ge -3.122 -1.364 -0.037", "O -0.597 -1.885 2.672", "O -0.110 0.652 2.437", "O 2.470 1.022 2.472", "O -0.932 1.119 0.129", "H -2.099 1.631 -3.284", "H -1.588 -0.817 -3.489", "H -0.033 0.874 -4.486", "H 3.084 2.289 -2.001", "H 1.146 3.865 -1.767", "H 2.267 2.955 0.272", "H 0.242 -2.512 -0.467", "H 2.133 -1.349 0.692", "H 2.293 -1.858 -1.752", "H -2.766 -2.386 1.160", "H -4.700 -1.577 0.115", "H -2.939 -2.472 -1.173", "H 0.123 -2.389 2.259", "H -1.378 -2.062 2.104", "H -0.279 -0.347 2.556", "H 0.895 0.794 2.456", "H 2.666 1.738 1.844", "H 2.879 0.235 2.075", "H -1.702 0.476 0.057", "H -0.450 0.888 1.457"], "saddle 1": ["Ge -0.196 -1.956 0.685", "Ge 0.209 -0.560 -1.282", "Ge 2.526 -0.535 -2.062", "Ge -1.434 -0.878 -3.061", "Ge -3.120 1.367 0.378", "O -0.613 0.966 3.141", "O 3.216 0.073 1.473", "O -0.037 1.231 -0.713", "O 1.157 1.753 1.326", "H -1.613 -1.706 1.237", "H 0.830 -1.667 1.799", "H -0.073 -3.438 0.274", "H 2.577 -0.704 -3.593", "H 3.317 -1.685 -1.409", "H 3.181 0.807 -1.682", "H -1.485 0.377 -3.954", "H -1.002 -2.086 -3.918", "H -2.836 -1.149 -2.484", "H -3.062 1.174 1.975", "H -4.103 0.130 0.150", "H -4.275 2.469 0.436", "H 0.523 1.468 2.051", "H -1.484 1.036 2.698", "H 3.885 0.275 0.799", "H 2.871 -0.799 1.220", "H -1.012 1.374 -0.468", "H 0.594 1.511 0.317", "H -0.490 0.014 3.284", "H 1.947 1.138 1.383"], "intermediate 2": ["Ge -0.710 2.357 -1.464", "Ge -0.821 -0.050 -1.072", "Ge -3.039 -0.927 -0.536", "Ge 0.518 -1.419 -2.585", "Ge -0.547 -2.909 2.024", "O 2.905 0.250 -0.050", "O 2.517 2.711 1.133", "O 0.176 -0.239 0.574", "O 0.129 1.846 2.089", "H -1.440 3.114 -0.339", "H -1.397 2.655 -2.810", "H 0.760 2.810 -1.524", "H -3.508 -0.348 0.812", "H -4.016 -0.489 -1.646", "H -3.016 -2.464 -0.459", "H -0.237 -1.576 -3.918", "H 1.878 -0.742 -2.845", "H 0.747 -2.806 -1.956", "H -1.972 -3.061 2.702", "H 0.314 -3.516 3.211", "H -0.608 -4.214 1.125", "H 2.953 0.245 -1.019", "H 2.762 1.869 0.676", "H 0.986 2.258 1.799", "H 3.200 2.842 1.808", "H 1.994 -0.055 0.147", "H -0.059 -1.161 1.128", "H 0.092 0.563 1.209", "H -0.563 2.455 1.785"], "saddle 2": ["Ge 0.801 1.795 -3.153", "Ge 0.848 0.976 -0.855", "Ge 1.836 2.496 0.781", "Ge 1.667 -1.326 -0.678", "Ge -2.610 -1.525 -1.221", "O 0.270 -0.558 2.952", "O -1.437 1.365 2.143", "O -0.681 -2.888 1.835", "O -1.004 0.986 -0.411", "H 2.242 1.884 -3.692", "H 0.150 3.191 -3.208", "H -0.009 0.825 -4.035", "H 3.220 2.942 0.270", "H 0.936 3.733 0.961", "H 2.006 1.786 2.137", "H 2.940 -1.423 -1.544", "H 0.630 -2.337 -1.199", "H 2.038 -1.672 0.776", "H -2.191 -2.303 -2.529", "H -2.539 -2.744 -0.207", "H -4.176 -1.505 -1.430", "H 1.086 -0.349 2.470", "H -0.062 -1.391 2.534", "H -0.810 0.689 2.518", "H -1.086 2.224 2.424", "H -1.321 -2.745 1.111", "H 0.072 -3.322 1.404", "H -1.630 0.044 -0.726", "H -1.185 1.152 0.573"], "the products' complex": ["Ge -0.733 1.436 -2.377", "Ge 0.622 1.240 -0.357", "Ge 2.366 2.953 -0.228", "Ge 1.543 -0.976 0.130", "Ge -1.281 -2.697 -2.396", "O -0.886 -1.515 3.081", "O 0.564 0.815 3.366", "O -2.419 -0.372 1.104", "O -0.596 1.633 0.983", "H -1.999 0.563 -2.280", "H 0.085 1.003 -3.609", "H -1.163 2.907 -2.563", "H 3.425 2.728 -1.327", "H 1.763 4.362 -0.408", "H 3.070 2.897 1.145", "H 2.452 -1.435 -1.028", "H 0.437 -2.029 0.338", "H 2.397 -0.905 1.416", "H -0.752 -4.119 -2.138", "H -2.127 -2.689 -3.683", "H -0.100 -1.728 -2.549", "H -0.307 -2.160 2.645", "H -1.477 -1.186 2.357", "H 0.101 -0.059 3.327", "H 1.480 0.616 3.119", "H -1.803 0.401 1.001", "H -2.322 -0.877 0.282", "H -2.161 -2.264 -1.212", "H -0.180 1.456 1.862"], "saddle 3": ["Ge -0.175 -1.940 0.792", "Ge -0.229 -0.423 -1.128", "Ge 2.062 -0.508 -2.114", "Ge -1.687 -0.881 -3.034", "Ge -2.749 0.586 0.190", "O -0.508 1.818 3.098", "O 3.152 -0.335 1.687", "O 0.162 1.571 -0.820", "O 1.553 1.880 1.282", "H -1.536 -2.649 0.938", "H 0.113 -1.141 2.076", "H 0.939 -2.996 0.608", "H 2.176 0.300 -3.432", "H 2.411 -1.978 -2.465", "H 3.199 0.005 -1.194", "H -2.039 0.457 -3.714", "H -0.973 -1.785 -4.064", "H -2.985 -1.562 -2.560", "H -2.734 0.917 1.746", "H -3.760 -0.624 0.230", "H -3.740 1.729 -0.277", "H 0.857 1.847 1.984", "H -1.280 1.482 2.602", "H 3.326 -0.666 0.790", "H 2.620 -1.033 2.102", "H -0.695 1.980 -0.582", "H 0.769 1.700 0.020", "H -0.369 1.163 3.800", "H 2.120 1.085 1.438"]}, "notes_on_the_results": {"doubts": ["The highest point of the climb is held point 1, and no saddle, so the barrier is only a rough one."]}, "run_times": ["search by a learned potential (OrbMol-v2) plus a model of solvation (29 atoms): 722 s on 32 vCPUs (AMD EPYC).", "convergence of saddles, with the descents to their ends, by B3LYP-D4 in C-PCM water, in PySCF, 7 runs (29 atoms): 681 to 2,239 s each on 16 vCPUs (AMD EPYC, Intel Xeon).", "relaxation of the lowest candidates by B3LYP-D4 in C-PCM water, in PySCF, 4 runs (29 atoms): 710 to 1,005 s each on 16 vCPUs (AMD EPYC, Intel Xeon).", "vibrations by B3LYP-D4 in C-PCM water, in PySCF, 8 runs (29 atoms): 912 to 2,135 s each on 32 vCPUs (AMD EPYC).", "search by a learned potential (OrbMol-v2) plus a model of solvation, 3 runs (12 to 17 atoms): 31 to 287 s each on 16 vCPUs (AMD EPYC).", "relaxation of the lowest candidates by B3LYP-D4 in C-PCM water, in PySCF, 2 runs (15 to 17 atoms): 80 to 110 s each on 8 vCPUs (AMD EPYC).", "vibrations by B3LYP-D4 in C-PCM water, in PySCF, 2 runs (15 to 17 atoms): 257 to 482 s each on 16 vCPUs (AMD EPYC).", "relaxation of the lowest candidates by B3LYP-D4 in C-PCM water, in PySCF, 3 runs (3 to 12 atoms): 17 to 133 s each on 4 vCPUs (AMD EPYC).", "vibrations by B3LYP-D4 in C-PCM water, in PySCF, 3 runs (3 to 12 atoms): 7 to 235 s each on 4 vCPUs (AMD EPYC, Intel Xeon).", "search by a learned potential (OrbMol-v2) plus a model of solvation, 2 runs (3 to 5 atoms): 10 to 15 s each on 4 vCPUs (AMD EPYC).", "def2-TZVPD single points in PySCF, in four functionals in SMD water, and in ωB97M-V also in C-PCM and a vacuum, 8 runs (29 atoms): 654 to 1,176 s each on 8 vCPUs (AMD EPYC, Intel Xeon).", "def2-TZVPD single points in PySCF, in four functionals in SMD water, and in ωB97M-V also in C-PCM and a vacuum, 5 runs (3 to 17 atoms): 18 to 311 s each on 4 vCPUs (AMD EPYC)."]}